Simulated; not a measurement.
{"what": "The passage of one Sb atom through graphene with no defect.", "series": ["Metals through graphene with no defect (the metal changes)", "Sb through openings in graphene (the opening changes)", "Sb through sheets with no defect (the sheet changes)"], "method": "Plane-wave PAW DFT in our DFT code, with a smooth cutoff about 390 eV, Gaussian smearing of 0.05 eV, a dipole correction and a search for lower electronic states at each minimum and top. Structures, and every value that names no other method, are from r²SCAN+rVV10 on a shifted 2×2 k-mesh, at its own lattice constant. The values of HSE06+rVV10, rev-vdW-DF2, RPBE are single points at those structures, and not their own minima or saddles. HSE06's rVV10 has our DFT code's own fitted damping. RPBE has no dispersion. Each value under energies includes the change that r²SCAN+rVV10 gave on a shifted 4×4 k-mesh. The periodic cell is neutral, with one guest, and the sheet free-standing, with no substrate, metal film or field. Energies are static, with no zero-point or thermal terms, and with collinear spin and no spin–orbit coupling.", "search": "The learned potential PET-MAD-S 1.6 proposed the structures: it dropped the atom on up to ten spots of each face (or of one, where they're alike) and put it at 16 random places in the sheet, all within 2.3 Å of the cell's middle, and relaxed 4 ways through, of which 1 had its minima relaxed in DFT. The minima and tops given here were then relaxed in r²SCAN+rVV10, with every atom free and the cell fixed, the tops by a climbing elastic band. The atom was also dropped on any of the usual sites that those lacked in r²SCAN+rVV10 itself. The path is the lowest over all those hops, which may be joined through copies by symmetry. Hops that looked far lower than the highest weren't climbed. No path was tried on which the atom stays behind in place of one of the sheet's, so a lower route may exist. The landings and the path were chosen on the coarser k-mesh. In choosing the deepest minimum, one more within 0.15 eV of the lowest was also compared on the finer one.", "lab_check": "The barriers are unchecked, as we found no measured one for a metal's passage through a known opening. Against related measurements, mostly on supported sheets or bulk crystals, r²SCAN+rVV10 missed two of our marks. Taking a top under the free atom's energy plus 0.3 eV as passable, it gave 4 of 5 reported outcomes (3 of them inferred with DFT's help), but not the only one that was blocked, Au at bilayer silica. For K on graphene it gave a binding 46% (0.46 eV) stronger, and a height just over 7% lower, than those on graphite, against marks of 25% and 7%. It met our marks on 6 bond lengths in graphene's holes (1.2% off on average; 4 are EXAFS fits of N-doped carbon powders) and on adatoms' sites and magnetism (5 of 6 right, but not Co's site).", "known_errors": "The search can miss a lower path or minimum. A second one, with other random starts and twice the effort, moved 5 of 58 random cases' barriers by over 0.1 eV: one down by 0.4 eV (53%), and four up by 8 to 14%. Another learned potential led DFT to a barrier over 0.1 eV lower in 2 of 27 (by 4 to 5%), and to such a deeper minimum in 1 of 28 (by 7% of its binding). Cells about twice as large moved 10 barriers by 0.05 eV on average (1.5% of their mean, but 45% of the smallest), and their binding energies by up to 7%, though the cases that depend most on the k-mesh weren't among them. In 4 cases VASP, on the same structures, differed by up to 0.02 eV in the barrier (at most 8%) and up to 0.13 eV in the binding energy (29% of that one).", "definitions": "A minimum counts if the guest has pulled none of the sheet's atoms from its place, or else only where no other was found. A landing is the lowest such one that an atom dropped from that side relaxed into, which can lie within the sheet, or at which the proposed paths stopped at over 0.5 Å from the middle on that side, if the way from there has the same top. A barrier is the path's top over that landing, so it leaves out the energy to get away again afterwards. The binding energy is the free atom's and the empty sheet's, less that of the deepest minimum that counts, which needn't lie on the path. A height is over the sheet's middle plane, as that lies about the atom. The solid metal is rhombohedral Sb.", "empty_sheet": {"cell": "C72", "unstrained_lattice_constant_A": 2.455, "faces_are_alike": true, "widest_straight_channel_radius_to_the_nuclei_A": 1.42, "buckling_A": 0.02, "cell_moment_muB": {"r²SCAN+rVV10": 0.0, "HSE06+rVV10": 0.0, "rev-vdW-DF2": 0.0, "RPBE": 0.0}, "work_function_of_the_upper_face_eV": 4.26}, "free_atom_moment_muB": {"r²SCAN+rVV10": 3.0, "HSE06+rVV10": 3.0, "rev-vdW-DF2": 3.0, "RPBE": 3.0}, "outcome": "In r²SCAN+rVV10 the cell's moment is 3 μB at the upper landing and 1 at the top, so the barrier assumes that the spin changes freely on the way.", "energies": {"barrier_from_above_eV": {"r²SCAN+rVV10": 11.69, "HSE06+rVV10": 11.94, "rev-vdW-DF2": 11.15, "RPBE": 11.28}, "binding_energy_eV": {"r²SCAN+rVV10": 0.17, "HSE06+rVV10": 0.19, "rev-vdW-DF2": 0.18, "RPBE": -0.09}, "top_over_the_free_atom_eV": {"r²SCAN+rVV10": 11.52, "HSE06+rVV10": 11.75, "rev-vdW-DF2": 10.97, "RPBE": 11.37}, "deepest_minimum_over_the_solid_metal_eV": {"r²SCAN+rVV10": 2.62}, "top_over_the_solid_metal_eV": {"r²SCAN+rVV10": 14.32}}, "agreement": {"barrier_from_above": "The 4 functionals span 0.79 eV (7% of r²SCAN+rVV10's value), and agree on the sign.", "binding_energy": "The 4 functionals span 0.28 eV (165% of r²SCAN+rVV10's value), and differ in sign.", "top_over_the_free_atom": "The 4 functionals span 0.78 eV (7% of r²SCAN+rVV10's value), and agree on the sign."}, "rates": {"about": "log₁₀ of the passages a second of an atom at the upper landing, by Arrhenius's law with an assumed, and not calculated, attempt frequency of 10¹³ per second. It leaves out getting away on the far side, and the atom's leaving by easier ways.", "at_100_C": {"r²SCAN+rVV10": -144.9, "HSE06+rVV10": -148.3, "rev-vdW-DF2": -137.6, "RPBE": -139.3, "spread_in_decades": 10.7}, "at_400_C": {"r²SCAN+rVV10": -74.5, "HSE06+rVV10": -76.4, "rev-vdW-DF2": -70.5, "RPBE": -71.5, "spread_in_decades": 5.9}}, "landing_from_above": {"height_A": 3.62, "nearest_neighbours_A": {"C": [3.89, 3.89, 3.89, 3.9, 3.9, 3.9]}, "guest_hirshfeld_moment_muB": 2.87, "guest_bader_charge_e": 0.02, "largest_move_of_a_sheet_atom_A": 0.03, "cell_moment_muB": {"r²SCAN+rVV10": 3.0, "HSE06+rVV10": 3.0, "rev-vdW-DF2": 3.0, "RPBE": 3.0}, "work_function_of_the_upper_face_eV": 4.31}, "top_of_the_path": {"height_A": 0.49, "nearest_neighbours_A": {"C": [1.99, 2.0, 2.14, 2.15]}, "guest_hirshfeld_moment_muB": 0.03, "guest_bader_charge_e": 1.58, "sheet_bonds_opened": ["C–C from 1.42 to 3.49 Å", "C–C from 1.42 to 3.48 Å"], "largest_move_of_a_sheet_atom_A": 2.6, "cell_moment_muB": {"r²SCAN+rVV10": 1.0, "HSE06+rVV10": 1.0, "rev-vdW-DF2": 1.0, "RPBE": 1.0}, "work_function_of_the_upper_face_eV": 4.5, "energy_of_bending_the_sheet_alone_eV": 15.11}, "path": {"about": "From above to below, in r²SCAN+rVV10, without the finer mesh. Energies count from the landing from above, and the images' include the smearing's entropy.", "steps": [{"minimum_eV": 0.0, "height_A": 3.62, "nearest_neighbours_A": {"C": [3.89, 3.89, 3.89, 3.9, 3.9, 3.9]}}, {"hop": "not climbed, as it looked far lower than the highest"}, {"minimum_eV": 0.97, "height_A": 2.51, "nearest_neighbours_A": {"C": [2.48, 2.49]}}, {"hop": "not climbed, as it looked far lower than the highest"}, {"minimum_eV": 8.44, "height_A": 1.76, "nearest_neighbours_A": {"C": [2.15, 2.16, 2.22, 2.23]}}, {"hop": "climbed", "top_eV": 11.72, "images_height_A": [1.76, 1.46, 0.49, -1.0, -1.5, -2.09, -2.88, -3.62, -2.51], "images_eV": [8.44, 8.95, 11.72, 9.48, 8.3, 6.96, 0.83, 0.0, 0.97], "images_cell_moment_muB": [1.0, 1.0, 1.0, 1.0, 1.0, 1.0, 3.0, 3.0, 1.0], "its_dips_relaxed": [{"minimum_eV": 0.0, "height_A": -3.62, "nearest_neighbours_A": {"C": [3.85, 3.86, 3.88, 3.9, 3.92, 3.93]}}]}, {"minimum_eV": 0.97, "height_A": -2.51, "nearest_neighbours_A": {"C": [2.48, 2.49]}}, {"hop": "not climbed, as it looked far lower than the highest"}, {"minimum_eV": 0.0, "height_A": -3.62, "nearest_neighbours_A": {"C": [3.89, 3.89, 3.89, 3.9, 3.9, 3.9]}}]}, "structures": {"about": "Cartesian positions in Å, from r²SCAN+rVV10, of the guest and of 24 of the sheet's atoms about its way.", "cell": [[14.728, 0.0, 0.0], [-7.364, 12.755, 0.0], [0.0, 0.0, 14.0]], "empty": ["C 0.00 1.42 0.00", "C 1.23 0.71 0.01", "C -1.23 3.54 0.00", "C 0.00 2.83 0.00", "C 2.45 -2.83 0.00", "C 1.23 -0.71 0.01", "C 2.45 -1.42 0.01", "C 2.45 1.42 0.01", "C 3.68 0.71 0.01", "C 1.23 3.54 0.00", "C 2.45 2.83 0.01", "C 3.68 -0.71 0.01", "C -3.68 0.71 0.00", "C -2.45 -2.83 0.00", "C -1.23 -3.54 0.00", "C -3.68 -0.71 0.00", "C -2.45 -1.42 0.00", "C -2.45 1.42 0.00", "C -1.23 0.71 0.00", "C -2.45 2.83 -0.01", "C 0.00 -2.83 0.01", "C 1.23 -3.54 0.00", "C -1.23 -0.71 0.00", "C 0.00 -1.42 0.01"], "landing_from_above": ["Sb -0.01 0.01 3.60", "C 0.00 1.42 -0.02", "C 1.23 0.71 -0.02", "C -1.23 3.54 0.00", "C 0.00 2.83 -0.01", "C 2.45 -2.83 0.00", "C 1.23 -0.71 -0.02", "C 2.45 -1.42 -0.01", "C 2.46 1.42 -0.01", "C 3.68 0.71 -0.01", "C 1.23 3.54 0.00", "C 2.45 2.83 0.00", "C 3.68 -0.71 -0.01", "C -3.68 0.71 -0.01", "C -2.45 -2.83 0.00", "C -1.23 -3.54 0.00", "C -3.68 -0.71 -0.01", "C -2.45 -1.42 -0.01", "C -2.45 1.42 -0.01", "C -1.23 0.71 -0.02", "C -2.45 2.83 0.00", "C 0.00 -2.83 -0.01", "C 1.23 -3.54 0.00", "C -1.23 -0.71 -0.02", "C 0.00 -1.42 -0.02"], "top_of_the_path": ["Sb -0.42 0.73 1.12", "C -0.64 2.52 2.27", "C 1.38 0.49 0.29", "C -1.30 3.65 0.35", "C -0.14 3.08 1.01", "C 2.50 -2.90 -0.56", "C 1.32 -0.84 -0.14", "C 2.52 -1.50 -0.39", "C 2.48 1.34 0.27", "C 3.71 0.66 -0.03", "C 1.21 3.55 0.59", "C 2.42 2.79 0.43", "C 3.73 -0.75 -0.27", "C -3.68 0.73 0.60", "C -2.42 -2.88 -0.03", "C -1.21 -3.60 -0.27", "C -3.62 -0.70 0.43", "C -2.40 -1.48 0.27", "C -2.60 1.66 1.01", "C -1.86 1.82 2.27", "C -2.51 2.96 0.35", "C 0.04 -2.93 -0.38", "C 1.26 -3.62 -0.56", "C -1.11 -0.95 0.29", "C 0.07 -1.56 -0.14"]}, "run_times": ["relaxation with r²SCAN+rVV10 in our DFT code (2 atoms): 4 s on 8 vCPUs (AMD EPYC).", "starting structures, relaxed by the learned potential PET-MAD-S 1.6 (72 atoms): 62 s on 4 vCPUs (AMD EPYC).", "r²SCAN+rVV10 relaxations in our DFT code, with searches for lower electronic states, 8 runs (72 to 73 atoms): 69 to 950 s each on 16 vCPUs (AMD EPYC).", "a search for resting places and paths, by the learned potential PET-MAD-S 1.6 (73 atoms): 601 s on 8 vCPUs (AMD EPYC).", "r²SCAN+rVV10 climbing elastic band in our DFT code, with a search for lower electronic states at its top (73 atoms): 2,048 s on 16 vCPUs (AMD EPYC).", "single points in our DFT code, with searches for lower electronic states, by r²SCAN+rVV10, rev-vdW-DF2, RPBE, 5 runs (1 to 73 atoms): 74 to 1,148 s each on 16 vCPUs (AMD EPYC, Intel Xeon 6975P-C).", "HSE06+rVV10 single point in our DFT code, started from r²SCAN+rVV10's, with searches for lower electronic states, 3 runs (1 to 73 atoms): 20 to 21 s each on one H200.", "single points in our DFT code, with searches for lower electronic states, by r²SCAN+rVV10 (72 atoms): 204 s on 16 vCPUs (AMD EPYC).", "HSE06+rVV10 single point in our DFT code, started from r²SCAN+rVV10's, with searches for lower electronic states (72 atoms): 30 s on one H100.", "r²SCAN+rVV10 relaxation of the solid metal in our DFT code (2 atoms): 18 s on 8 vCPUs (Intel Xeon)."]}